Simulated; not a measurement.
{"formula": "Ba2Zn3AlGe4", "space_group": "P-4m2", "property": "relaxed structure and formation energy", "method": {"name": "r²SCAN", "program": "dft", "known_error": "On alloys and other crystals with few anions or none in our tests, it missed measured formation enthalpies by 0.05 eV per atom and volumes by 1.5% on average. Its competing phases and elements may have used any of our builds. Put on one zero, their energies agreed within 0.13 meV per atom in nine of ten, but about one magnetic run in fifty ended in another state."}, "notes": ["A learned potential took the relaxation's first steps, and DFT finished it. No distortion of lower symmetry was looked for, except any that an order of spins or orbitals brings, so the crystal may be unstable against one.", "The hull is built from a list of measured and predicted phases of these elements, in the same method. Most of those were relaxed by a learned potential and then loosely by DFT, which in a few left the potential's cell as it was.", "The states at the Fermi level are averaged over about 0.1 eV.", "A label such as Zn1 counts that element's sites, in the structure's order.", "The formation energy is relative to bcc Ba, hcp Zn, fcc Al and diamond Ge.", "Our list of phases has no other structure of this formula, so none was compared."], "structure": {"cell": {"a": 4.532, "c": 10.625}, "sites": [["Ba", "2g", 0, 0.5, 0.2543], ["Zn", "1a", 0, 0, 0], ["Zn", "2g", 0, 0.5, 0.6244], ["Al", "1b", 0.5, 0.5, 0], ["Ge", "1c", 0.5, 0.5, 0.5], ["Ge", "1d", 0, 0, 0.5], ["Ge", "2g", 0, 0.5, 0.8694]], "relaxed_in": "r²SCAN", "before_relaxation": {"source": "a calculated one from the Alexandria database", "space_group": "P-4m2", "cell": {"a": 4.562, "c": 10.785}, "sites": [["Ba", "2g", 0, 0.5, 0.2528], ["Zn", "1a", 0, 0, 0], ["Zn", "2g", 0, 0.5, 0.6264], ["Al", "1b", 0.5, 0.5, 0], ["Ge", "1c", 0.5, 0.5, 0.5], ["Ge", "1d", 0, 0, 0.5], ["Ge", "2g", 0, 0.5, 0.8696]]}}, "values": {"formation_energy_eV_per_atom": -0.439, "energy_above_hull_meV_per_atom": 19, "cohesive_energy_eV_per_atom": 3.2, "band_gap_eV": 0.0, "states_at_fermi_level_per_eV_per_atom": 0.16, "unenhanced_sommerfeld_coefficient_mJ_per_K2_per_mol_of_atoms": 0.39, "density_g_per_cm3": 6.0, "volume_Å3_per_atom": 21.82, "magnetic_order": "none", "dimensions_of_bonding": 3, "is_polar": false, "nearest_neighbours_Å": {"Zn–Ge": 2.6, "Al–Ge": 2.66, "Ba–Zn": 3.45}, "neighbours": {"Ba": "6 Zn (4 at 3.45 and 2 at 3.53 Å), 8 Ge at 3.46 Å and 2 Al at 3.53 Å [1 more Ge at 4.09 Å]", "Zn1": "4 Ge at 2.66 Å, 4 Al at 3.20 Å and 4 Ba at 3.53 Å", "Zn2": "5 Ge (1 at 2.60 and 4 at 2.62 Å) and 4 Ba at 3.45 Å", "Al": "4 Ge at 2.66 Å, 4 Zn at 3.20 Å and 4 Ba at 3.53 Å", "Ge1 and Ge2": "4 Zn at 2.62 Å, 4 Ge at 3.20 Å and 4 Ba at 3.46 Å", "Ge3": "3 Zn (1 at 2.60 and 2 at 2.66 Å), 2 Al at 2.66 Å and 4 Ba at 3.46 Å [1 more Ba at 4.09 Å]"}, "lowest_mixture_of_other_formulas": [{"formula": "BaZn2Ge2", "space_group": "I4/mmm", "share_of_atoms": 0.75, "formation_energy_eV_per_atom": -0.446, "structure_is_from": "the Materials Project"}, {"formula": "BaAl2Ge2", "space_group": "Pnma", "share_of_atoms": 0.25, "formation_energy_eV_per_atom": -0.495, "structure_is_from": "the Materials Project"}], "energy_above_that_mixture_meV_per_atom": 19}, "notes_on_the_results": {"notes": ["No lower state came from starting with parallel spins."]}, "run_times": {"relaxation_and_ground_state": ["The learned potential PET-MAD, first guess at the structure, which DFT may not use (10 atoms): 13 s on 4 vCPUs (AMD EPYC).", "r²SCAN single point, 5 runs (10 atoms): from 6 s (144 k-points, light settings) to 24 s (384 k-points) on 4 vCPUs (AMD EPYC), summing to 83 s.", "r²SCAN relaxation (10 atoms, 192 k-points, 5 steps): 9 s on 16 vCPUs (AMD EPYC).", "r²SCAN single point with band energies (10 atoms, 196 k-points, bands at 121 k-points): 15 s on 16 vCPUs (AMD EPYC).", "Together these used 13 vCPU-minutes."]}}